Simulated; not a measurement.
{"formula": "Cs3SrPb2Cl9", "space_group": "P-3m1", "property": "refractive index and optical absorption", "method": {"name": "r²SCAN with spin–orbit coupling, by independent particles, with the shift that would give HSE06's gap without the coupling, and without excitons, local fields or phonons", "program": "dft", "known_error": "In our tests it missed 15 measured gaps of compounds of Tl, Pb or Bi by 0.4 eV on average, mostly too low, and eight refractive indices were 4% too high."}, "notes": ["Each transition is smeared by 0.1 eV, which limits how well an onset is placed.", "In our tests on five halides of Tl or Pb, HSE06's gap with the coupling was 0.4 to 1.0 eV narrower than the measured one.", "The remaining notes are on the crystal's structure and ground state.", "Without spin–orbit coupling, the gap in r²SCAN+rVV10 of a halide of Tl or Pb is typically about 10% too narrow.", "With spin–orbit coupling a gap in r²SCAN+rVV10 is usually too narrow, so it needn't be nearer the real one than the gap without."], "structure": {"cell": {"a": 7.964, "c": 9.756}, "sites": [["Cs", "1a", 0, 0, 0], ["Cs", "2d", "1/3", "2/3", 0.329], ["Sr", "1b", 0, 0, 0.5], ["Pb", "2d", "1/3", "2/3", 0.8328], ["Cl", "3e", 0.5, 0, 0], ["Cl", "6i", 0.166, 0.834, 0.6667]], "relaxed_in": "r²SCAN+rVV10", "starting_structure": "a calculated one from the Alexandria database"}, "values": {"refractive_index_at_long_wavelengths": 1.8, "electronic_permittivity": 3.24, "refractive_index_at_589_nm": 1.86, "birefringence_at_long_wavelengths": 0.002, "birefringence_at_589_nm": 0.003, "abbe_number": 16, "onset_of_direct_absorption_at_1_per_μm_eV": 3.2, "onset_above_band_gap_eV": 0.03, "onset_of_direct_absorption_at_10_per_μm_eV": 4.0, "direct_absorption_at_589_nm_per_μm": 0, "efficiency_of_an_ideal_solar_cell_0.5_μm_thick_by_direct_absorption_percent": 2.7}, "ground_state": {"method": "r²SCAN+rVV10", "program": "dft", "energy_above_hull_meV_per_atom": 36, "magnetic_order": "none"}, "notes_on_the_results": {"notes": ["Every transition is moved up by 0.41 eV, which without the coupling would make the least direct gap 4.18 eV, as in HSE06. The coupling narrows r²SCAN's least direct gap by 1.01 eV, to 2.76 eV, which the shift makes 3.17 eV. It narrows r²SCAN's band gap by 1.01 eV, and the same change turns the 4.18 eV in HSE06 into 3.17 eV.", "All polarisations reach 1 per μm together, at 3.20 eV.", "Up to 10 eV, the mean ε₂, smoothed by 0.1 eV, has peaks of 1.1 at 4.2 eV, 2.6 at 4.9 eV, 2.7 at 5.6 eV and 3.2 at 8.5 eV.", "Sunlight (AM1.5G) offers 1.2 mA/cm² above the band gap of 3.17 eV, of which a film 500 nm thick on a mirror, with no reflection at its front, absorbs 1.0. With only the radiative loss of a perfect absorber with that gap, a film's efficiency would be 2.7%.", "Without the coupling, by the same functional and shift, absorption would reach 1 per μm at 4.25 eV, which is 0.07 eV above its band gap of 4.18 eV; the spread between polarisations would be 0.16 eV; the index at 589 nm would be 1.82; the Abbe number would be 22.5; a film's efficiency would be 0.0%."]}, "run_times": {"this_property": ["r²SCAN single point, 2 runs (15 atoms): 16 s (18 k-points) and 28 s (100 k-points) on 4 vCPUs (Intel Xeon).", "r²SCAN single point with band energies (15 atoms, 18 k-points, bands at 44 k-points): 16 s on 16 vCPUs (Intel Xeon).", "r²SCAN single point with band energies (15 atoms, 18 k-points, bands at 3 k-points): 13 s on 4 vCPUs (Intel Xeon).", "HSE06 single point with band energies (15 atoms, 18 k-points, bands at 1 k-point): 15 s on 16 vCPUs (Intel Xeon).", "r²SCAN+SOC single point with band energies (15 atoms, 18 k-points, with a search for the band edges over many further k-points): 17 s on 16 vCPUs (Intel Xeon).", "r²SCAN+SOC single point with independent-particle optics (15 atoms, 4×4×4 k-mesh, 12×12×12 k-mesh for the optics, 320 bands): 6.8 min on 16 vCPUs (AMD EPYC).", "r²SCAN single point with independent-particle optics (15 atoms, 4×4×4 k-mesh, 12×12×12 k-mesh for the optics, 160 bands): 74 s on 16 vCPUs (Intel Xeon).", "r²SCAN single point with independent-particle optics (15 atoms, 36 k-points, 160 bands, k·p interpolation between the k-points): 34 s on 4 vCPUs (Intel Xeon).", "Together these used 2.4 vCPU-hours."]}}